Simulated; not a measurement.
{"material": "A free film of polar orthorhombic (Pca2₁) HfO2 with (100) faces, 6 layers of cations thick, at its crystal's own lattice, bare", "series": ["A free film of HfO2, about 1.5 nm thick, at its crystal's own lattice, bare. What changes is the phase and its face.", "A free film of HfO2 with faces that come from the fluorite cube's {100}, 6 layers of cations thick, at its crystal's own lattice, bare. What changes is the phase and its face.", "A free film of a compound in the phase polar orthorhombic (Pca2₁) with (100) faces, 6 layers of cations thick, at its crystal's own lattice, bare. What changes is the compound.", "A free film of polar orthorhombic (Pca2₁) HfO2 with (100) faces, at its crystal's own lattice, bare. What changes is the thickness.", "A free film of polar orthorhombic (Pca2₁) HfO2 with (100) faces, 6 layers of cations thick, bare. What changes is the strain.", "A free film of polar orthorhombic (Pca2₁) HfO2 with (100) faces, 6 layers of cations thick, at its crystal's own lattice, with both faces ended alike. What changes is the ending.", "A free film of polar orthorhombic (Pca2₁) HfO2 with (100) faces, 6 layers of cations thick, at its crystal's own lattice, bare. What changes is the cell, in which a larger one allows more reconstructions."], "method": "Plane-wave PAW DFT in VASP 6.6.1, with static nuclei and a 600 eV cutoff, on a neutral periodic film of Hf12O24 with 14 Å of vacuum and a dipole correction. It was cut from the crystal's r²SCAN+rVV10 structure (indexed on a cell of 5.225, 5.015 and 5.038 Å at 90.0°, 90.0° and 90.0°), with a face of 5.015 × 5.038 Å at 90.0°. Energies are on a 2×2 k-mesh that is shifted off Γ. Levels are on a 2×2 one with Γ, which can miss a band's edge, and so are HSE06's energies, as differences from r²SCAN+rVV10's. One-shot HSE06 is HSE06's energy and levels on r²SCAN+rVV10's orbitals, without self-consistency. There is no vibrational energy, substrate or electrode. The learned potential PET-MAD, with an electrostatic term of ours, relaxed 157 arrangements of a face on 1 cut between the layers of cations, with the inside held, and then 10 whole films. It also relaxed 22 starts made from the forms that like films take at another thickness or strain, in a smaller cell or in a like compound. With steps from PET-MAD, r²SCAN+rVV10 relaxed 2 structures, and this is the lowest that keeps the phase. The others ended -0.19 eV from it. No larger cell was searched, and no other phase unless this film or a like one fell into it. Every atom was free, with no symmetry. The other functionals' values are single points on that structure and on its crystal's. By our own marks, a film keeps its phase if at most a twentieth of its middle layers' bonds break, as few are new, and as vectors they lie within 0.35 Å of the crystal's on average. A bond that moves by over 1.2 Å counts as broken.", "known_errors": ["r²SCAN+rVV10's bare surface energies, as means over Wulff shapes, against 17 measured on oxides, nearly all by calorimetry on powders: 28% off on average (our mark is 25%), and 7 are too large in size; the changes between them are 79% off (mark 50%), and 37 of 49 go the right way. This missed our marks. The measurements disagree too: monoclinic ZrO2 has 3.45 J/m² by its heat of solution (Radha et al., 2009), and 1.93 by that of adsorbing water (Drazin and Castro, 2015).", "r²SCAN+rVV10's shifts of the outer atoms, against 18 from diffraction on TiO2, Al2O3, MgO and ZnO: 64% off on average (our mark is 40%), and 12 are too large in size; 16 of 18 have the right sign. This missed our marks.", "The crystals' ionisation energies in HSE06, one-shot or self-consistent, against 9 from photoemission on oxides and GaN: 7% off on average (our mark is 10%), and 3 are too large in size; the changes between them are 71% off (mark 50%), and 24 of 27 go the right way. This missed our marks.", "A search with twice the effort, from another seed, found a lower form, by over 0.02 J/m², in 0 of 40 bare films that keep their phase. The largest gain was 0.00 J/m², or 0% of their mean surface energy.", "The records give the forms so found, but a film with no such start may have missed as much.", "In PBEsol, Quantum ESPRESSO's energies for each area differ from VASP's by 1.1% on average, in 82 of our bare films.", "On average over the 348 of our bare HfO2 films that had both, one-shot HSE06 differs from self-consistent HSE06 by 0.3% in the energy for each area, +0.05 eV (+0.6%) in the ionisation energy and +0.13 eV (+2.5%) in the gap.", "Another code, our DFT code, with its own PAW files, puts the polar, antipolar and tetragonal crystals' r²SCAN+rVV10 energies over the monoclinic's within 2.1 meV per cation of VASP's, and within 3.5%."], "doubts": ["Some of these results are doubtful; see the notes after them."], "thickness_at_the_crystal's_density_nm": 1.57, "r²SCAN+rVV10_phase": "Of the 42 bonds that its middle has as cut, it has broken 0, and it has made 0 new. As vectors they lie 0.10 Å from the crystal's. The coordination there is 6.6. So it keeps its phase. It is only metastable, as another film that was found lies 0.19 eV a cell (16 meV per cation) lower in r²SCAN+rVV10, at the same lattice. Of the 42 bonds that that one's middle has as cut, it has broken 9, and it has made 6 new. As vectors they lie 0.83 Å from the crystal's. The coordination there is 6.5. So it has left its phase, as it was cut. Of the compound's crystals that we calculated, each turned and strained to fit, the nearest to its middle is monoclinic (P2₁/c), with the atoms a root-mean-square 0.21 Å off, and the next is non-polar orthorhombic (Pbcn), at 0.32 Å. That is no close fit.", "energies": {"about": "The film's energy over that of its crystal, for the area of its two faces, so it's their mean.", "surface_energy_J_per_m2": {"r²SCAN+rVV10": 1.987, "r²SCAN": 1.702, "PBEsol": 1.633, "LDA": 1.912, "one-shot HSE06": 1.531, "HSE06": 1.525, "spread_as_percent_of_the_main_value": 23}, "the_compound's_usual_phase": "monoclinic (P2₁/c)", "the_film's_energy_over_that_phase's_crystal_meV_per_cation": {"r²SCAN+rVV10": 566.9, "r²SCAN": 508.9, "PBEsol": 489.2, "LDA": 551.1, "one-shot HSE06": 474.3, "HSE06": 473.2}, "its_own_crystal's_part_of_that_meV_per_cation": {"r²SCAN+rVV10": 44.8, "r²SCAN": 61.7, "PBEsol": 60.0, "LDA": 48.6, "one-shot HSE06": 71.9, "HSE06": 72.4}}, "r²SCAN+rVV10_stress": {"about": "The film's stress beyond its crystal's, as the mean of its two faces. It's positive where a face would shrink, and x is along the cell's first axis.", "surface_stress_N_per_m": {"xx": 1.3, "yy": 1.1, "xy": -5.86}}, "r²SCAN+rVV10_polarisation": {"cations'_mean_shift_against_the_anions_along_x_y_and_the_normal_A": {"in_the_crystal": [0.0, -0.287, 0.0], "in_the_film's_middle": [0.007, -0.249, 0.0]}, "about_that_shift": "The film's is the crystal's, plus the mean change in each middle cation's offset from the centre of the 8 anions that are its nearest in the unstrained crystal.", "that_shift_in_the_middle_along_the_crystal's_as_percent_of_it": 87}, "levels_eV": {"the_top's_vacuum_over_the_bottom's": {"r²SCAN+rVV10": 0.0, "r²SCAN": 0.0, "PBEsol": 0.0, "LDA": 0.0, "HSE06": 0.0}, "about_the_edges": "Against the vacuum beside each face. The film's own edges are its last filled and first empty levels, wherever in the film they lie. The crystal's edges are those of the bulk, placed by the mean potential at the middle layers' cations, so they leave out surface states and confinement.", "the_film's_own_edges": {"r²SCAN+rVV10": {"top": {"ionisation_energy": 7.67, "electron_affinity": 3.38}, "bottom": {"ionisation_energy": 7.66, "electron_affinity": 3.37}, "gap": 4.29}, "one-shot HSE06": {"top": {"ionisation_energy": 8.44, "electron_affinity": 2.9}, "bottom": {"ionisation_energy": 8.44, "electron_affinity": 2.9}, "gap": 5.54}, "HSE06": {"top": {"ionisation_energy": 8.39, "electron_affinity": 2.97}, "bottom": {"ionisation_energy": 8.39, "electron_affinity": 2.97}, "gap": 5.42}}, "the_crystal's_edges": {"r²SCAN+rVV10": {"top": {"ionisation_energy": 8.04, "electron_affinity": 3.05}, "bottom": {"ionisation_energy": 8.04, "electron_affinity": 3.05}, "gap": 4.99}, "one-shot HSE06": {"top": {"ionisation_energy": 8.8, "electron_affinity": 2.55}, "bottom": {"ionisation_energy": 8.79, "electron_affinity": 2.55}, "gap": 6.24}, "HSE06": {"top": {"ionisation_energy": 8.79, "electron_affinity": 2.64}, "bottom": {"ionisation_energy": 8.79, "electron_affinity": 2.64}, "gap": 6.15}}}, "r²SCAN+rVV10_structure": {"about": "Coordinations are Hoppe's effective ones, with their weighted bond lengths. An anion's charge is Bader's, with its hydrogens'. A face's anions are those down to 1.2 Å under its outer layer of cations.", "space_group_within_0.05_A": "Pc", "its_cut_leaves_two_like_faces": true, "the_crystal": {"coordination": 6.8, "bond_A": 2.131, "bader_charge_e": 2.66, "anions": ["4 O on 3 cations at 2.10 Å, -1.32 e", "4 O on 4 cations at 2.17 Å, -1.34 e"]}, "layers_of_cations_from_the_top": {"coordination": [4.9, 6.2, 6.6, 6.6, 6.2, 4.9], "bond_A": [2.046, 2.108, 2.121, 2.121, 2.108, 2.046], "bader_charge_e": [2.59, 2.65, 2.66, 2.66, 2.65, 2.59]}, "spacings_between_them_A": [2.649, 2.636, 2.628, 2.636, 2.649], "their_changes_from_the_crystal's_percent": [1.4, 0.9, 0.6, 0.9, 1.4], "each_face's_anions_and_any_foreign_ones_inside": {"top": ["2 O on 2 cations at 2.01 Å, -1.27 e", "1 O on 3 cations at 2.07 Å, -1.30 e", "1 O on 4 cations at 2.22 Å, -1.34 e"], "bottom": ["2 O on 2 cations at 2.01 Å, -1.27 e", "1 O on 3 cations at 2.07 Å, -1.30 e", "1 O on 4 cations at 2.22 Å, -1.34 e"]}, "cell_A": [[5.015, 0.0, 0.0], [0.0, 5.038, 0.0], [0.0, 0.0, 29.2]], "fractional_positions": {"O": "0.4977 0.9983 0.7610; 0.0090 0.5326 0.7545; 0.9592 0.0738 0.6991; 0.4829 0.5030 0.6911; 0.4787 0.0059 0.6724; 0.9531 0.5894 0.6614; 0.0641 0.1028 0.6095; 0.5349 0.5073 0.5966; 0.5375 0.0087 0.5843; 0.0658 0.6074 0.5700; 0.9391 0.1096 0.5200; 0.4683 0.5091 0.5051; 0.4683 0.0091 0.4949; 0.9391 0.6095 0.4800; 0.0657 0.1072 0.4300; 0.5374 0.5085 0.4157; 0.5347 0.0070 0.4034; 0.0639 0.6025 0.3905; 0.9529 0.0889 0.3386; 0.4786 0.5054 0.3276; 0.4828 0.0024 0.3089; 0.9591 0.5733 0.3009; 0.0087 0.0319 0.2455; 0.4974 0.4975 0.2390", "Hf": "0.2611 0.2522 0.7290; 0.7448 0.7657 0.7229; 0.7409 0.2572 0.6406; 0.2649 0.7608 0.6300; 0.2690 0.2578 0.5505; 0.7382 0.7594 0.5395; 0.7382 0.2593 0.4605; 0.2689 0.7577 0.4495; 0.2647 0.2605 0.3701; 0.7407 0.7568 0.3594; 0.7446 0.2651 0.2771; 0.2610 0.7516 0.2710"}}, "notes_on_the_results": {"doubts": ["No barrier towards the lower film was calculated, so this one may only rest on a shoulder on the way there."]}, "run_times": ["a crystal's r²SCAN+rVV10 relaxation in VASP, with steps from PET-MAD, 6 runs (12 atoms): 264 to 519 s each on 8 vCPUs (AMD EPYC).", "a search of the faces with the learned potential PET-MAD, 2 runs (36 atoms): 100 to 260 s each on 16 vCPUs (AMD EPYC, Intel Xeon).", "a film's r²SCAN+rVV10 relaxation in VASP, with steps from PET-MAD, 2 runs (36 atoms): 567 to 788 s each on 16 vCPUs (AMD EPYC).", "relaxations with the learned potential PET-MAD, 2 runs (36 atoms): 35 to 57 s each on 8 vCPUs (AMD EPYC, Intel Xeon).", "a film's single points in VASP, in r²SCAN+rVV10, r²SCAN, PBEsol and the LDA, with Bader's charges by critic2 (36 atoms): 396 s on 16 vCPUs (AMD EPYC).", "a film's one-shot HSE06 single point in VASP, after one in r²SCAN+rVV10 (36 atoms): 398 s on 16 vCPUs (AMD EPYC).", "a film's HSE06 single point in VASP, after one in r²SCAN+rVV10 (36 atoms): 1,683 s on 32 vCPUs (AMD EPYC).", "a crystal's single points in VASP, in r²SCAN+rVV10, r²SCAN, PBEsol and the LDA, with Bader's charges by critic2, 2 runs (12 atoms): 174 to 257 s each on 8 vCPUs (AMD EPYC).", "a crystal's one-shot HSE06 single point in VASP, after one in r²SCAN+rVV10, 3 runs (12 atoms): 95 to 135 s each on 8 vCPUs (AMD EPYC).", "a crystal's HSE06 single point in VASP, after one in r²SCAN+rVV10 (12 atoms): 544 s on 16 vCPUs (AMD EPYC).", "a crystal's HSE06 single point in VASP, after one in r²SCAN+rVV10, 2 runs (12 atoms): 583 to 599 s each on 32 vCPUs (AMD EPYC).", "a crystal's r²SCAN+rVV10 relaxation in VASP, with steps from PET-MAD, 3 runs (12 to 24 atoms): 415 to 482 s each on 16 vCPUs (AMD EPYC).", "a crystal's single points in VASP, in r²SCAN+rVV10, r²SCAN, PBEsol and the LDA, with Bader's charges by critic2 (12 atoms): 176 s on 16 vCPUs (AMD EPYC)."]}